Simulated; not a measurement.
{"formula": "Mo3FeNiN", "space_group": "P2_13", "property": "magnetic ground state among collinear orders", "method": {"name": "r²SCAN", "program": "dft", "known_error": "On metals of V to Ni other than oxides and halides in our tests, it told rightly whether a magnet has a net moment or is an antiferromagnet in 82 of 96, made strong magnets' net moments 14% too large on average, and gave moments to 13 of 22 that have no magnetic order. Its competing phases and elements may have used any of our builds. Put on one zero, their energies agreed within 0.13 meV per atom in nine of ten, but about one magnetic run in fifty ended in another state."}, "notes": ["The moments are spins alone, and a site's is that within a sphere whose radius is about 0.4 of its atom's shortest bond.", "Moments that are too large can reverse the polarisation's sign, as they do in iron.", "In our tests r²SCAN made most magnetic metals' net moments too large, a few by over half. A weak moment can be several times too large, and even a large one may not be real."], "caution": "Some of these results are doubtful; see the notes after them.", "structure": {"cell": {"a": 6.667}, "sites": [["Mo", "12b", 0.0443, 0.1277, 0.7981], ["Fe", "4a", 0.1762, 0.1762, 0.1762], ["Ni", "4a", 0.5678, 0.5678, 0.5678], ["N", "4a", 0.8756, 0.8756, 0.8756]], "relaxed_in": "r²SCAN", "starting_structure": "a calculated one from the Materials Project"}, "values": {"magnetic_order": "ferromagnetic", "kind_of_order_is_decided_in_this_method": true, "net_moment_μB_per_formula_unit": 2.82, "magnetisation_T": 0.44, "site_moments_μB": {"Mo": -0.05, "Fe": 2.89, "Ni": 0.26}, "spin_polarisation_at_fermi_level_percent": -12, "list_of_orders": [{"order": "parallel spins", "energy_meV_per_magnetic_atom": 0}, {"order": "spins opposed in 1/3 of the Fe–Fe pairs at 4.20 Å, 2/3 at 5.54 Å and 2/3 at 6.67 Å", "energy_meV_per_magnetic_atom": 80}, {"order": "spins opposed in half of the Fe–Fe pairs at 4.20 Å, half at 5.54 Å and all at 6.67 Å", "energy_meV_per_magnetic_atom": 104}, {"order": "spins opposed in 2/3 of the Fe–Fe pairs at 4.20 Å, 2/3 at 5.54 Å and none at 6.67 Å", "energy_meV_per_magnetic_atom": 135}]}, "ground_state": {"method": "r²SCAN", "program": "dft", "energy_above_hull_meV_per_atom": 20}, "notes_on_the_results": {"notes": ["By their coarse meshes of k-points, the list's energies can be several meV off.", "The polarisation is averaged over about 0.1 eV, and is negative since it favours the minority spin.", "This is the lowest state found from eight collinear starts. The list's distances and energies, per Fe, are from rougher runs with fewer k-points, on the structure relaxed from parallel spins. With the two compared states relaxed and with the full k-points, the best other state lies 71 meV per Fe higher. The list leaves out further states, from +137 up."]}}